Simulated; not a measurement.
{"formula": "Li3BaCrN3", "space_group": "R-3", "property": "relaxed structure and formation energy", "method": {"name": "r²SCAN", "program": "dft", "known_error": "On compounds other than oxides and halides in our tests, it missed measured formation enthalpies by 0.06 eV per atom and volumes by 1.6% on average. Its competing phases and elements may have used any of our builds. Put on one zero, their energies agreed within 0.13 meV per atom in nine of ten, but about one magnetic run in fifty ended in another state."}, "notes": ["A learned potential took the relaxation's first steps, and DFT finished it. No distortion of lower symmetry was looked for, except any that an order of spins or orbitals brings, so the crystal may be unstable against one.", "The hull is built from a list of measured and predicted phases of these elements, in the same method. Most of those were relaxed by a learned potential and then loosely by DFT, which in a few left the potential's cell as it was.", "In our tests the cohesive energies of 22 transition metals missed by 0.4 eV per atom on average, and a compound carries its elements' errors in proportion.", "The formation energy is relative to bcc Li, bcc Ba, antiferromagnetic bcc Cr and N₂ molecules.", "Our list of phases has no other structure of this formula, so none was compared.", "Its gap is called direct or indirect in the zone of the magnetic cell, which is twice as large as the crystal's primitive cell and folds its bands.", "r²SCAN can choose the wrong magnetic order, or give one to a crystal that really has none.", "r²SCAN puts the magnetic metals Cr, Fe and Co too low in energy beside many of their compounds, so this crystal's energy above the hull may be too high."], "caution": "Some of these results are doubtful; see the notes after them.", "structure": {"cell": {"a": 5.906, "c": 19.764}, "sites": [["Li", "18f", 0.0257, 0.3905, 0.3679], ["Ba", "6c", 0, 0, 0.162], ["Cr", "6c", 0, 0, 0.4324], ["N", "18f", 0.0068, 0.2861, 0.5951]], "relaxed_in": "r²SCAN", "before_relaxation": {"source": "a guess, made by putting other elements into a structure that a learned potential had relaxed, and scaling its cell", "space_group": "R-3", "cell": {"a": 5.912, "c": 20.068}, "sites": [["Li", "18f", 0.0326, 0.4005, 0.3671], ["Ba", "6c", 0, 0, 0.1583], ["Cr", "6c", 0, 0, 0.4258], ["N", "18f", 0.0055, 0.2894, 0.5959]]}}, "values": {"formation_energy_eV_per_atom": -0.764, "energy_above_hull_meV_per_atom": 54, "cohesive_energy_eV_per_atom": 3.84, "band_gap_eV": 0.3, "gap_is_direct": true, "least_direct_gap_eV": 0.3, "density_g_per_cm3": 4.21, "volume_Å3_per_atom": 12.44, "magnetic_order": "antiferromagnetic", "kind_of_order_is_decided_in_this_method": true, "net_moment_μB_per_formula_unit": 0.0, "dimensions_of_bonding": 3, "is_polar": false, "nearest_neighbours_Å": {"Cr–N": 1.76, "Li–N": 2.08, "Ba–N": 2.76}, "neighbours": {"Li": "4 N at 2.08 to 2.20 Å [LiN₄, with angles of 85 to 125°]", "Ba": "6 N (3 at 2.76 and 3 at 2.93 Å) [BaN₆ octahedron, angles 80 to 106°]", "Cr": "3 N at 1.76 Å, 3 Li at 2.57 Å and 1 Cr at 2.67 Å", "N": "1 Cr at 1.76 Å, 4 Li at 2.08 to 2.20 Å and 2 Ba at 2.76 and 2.93 Å"}, "shortest_distances_of_other_pairs_Å": {"Li–Li": 2.4, "Li–Ba": 3.2, "Ba–Ba": 3.41, "Ba–Cr": 3.63}, "lowest_mixture_of_other_formulas": [{"formula": "Li6CrN4", "space_group": "P4_2/nmc", "share_of_atoms": 0.688, "formation_energy_eV_per_atom": -0.79, "structure_is_from": "the Materials Project"}, {"formula": "Ba3CrN3", "space_group": "P6_3/m", "share_of_atoms": 0.292, "formation_energy_eV_per_atom": -0.94, "structure_is_from": "the Materials Project"}, {"formula": "Cr", "share_of_atoms": 0.021}], "energy_above_that_mixture_meV_per_atom": 54}, "notes_on_the_results": {"notes": ["Through its 4 N, Li shares edges with 3 Li, 2 Ba and 1 Cr, and corners with 6 Li (Li–N–Li 90 to 129°), 4 Ba and 2 Cr. Through its 6 N, Ba shares edges with 6 Li and 3 Ba, and corners with 12 Li and 6 Cr. Through its 3 N, Cr shares edges with 3 Li, and corners with 6 Li and 6 Ba.", "Without a U, the gap in r²SCAN of a compound with moments on an open d shell can be several times too narrow."]}, "run_times": {"relaxation_and_ground_state": ["The learned potential PET-OMat, first guess at the structure, which DFT may not use (16 atoms): 12 s on 4 vCPUs (Intel Xeon).", "r²SCAN single point, 5 runs (16 atoms): from 9 s (100 k-points, light settings) to 32 s (100 k-points, spin-polarised, light settings) on 4 vCPUs (Intel Xeon), summing to 92 s.", "r²SCAN single point, 14 runs (spin-polarised): from 3 s (16 atoms, 128 k-points, light settings) to 51 s (32 atoms, 100 k-points) on 16 vCPUs, summing to 3.5 min.", "r²SCAN relaxation (16 atoms, 200 k-points, spin-polarised, 6 steps): 16 s on 16 vCPUs (Intel Xeon).", "r²SCAN single point with band energies, 2 runs (32 atoms, 100 k-points, spin-polarised): 17 s (bands at 30 k-points) and 34 s (bands at 218 k-points) on 16 vCPUs (AMD EPYC).", "Together these used 81 vCPU-minutes."]}}